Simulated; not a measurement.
{"formula": "MgAl2GeO6", "space_group": "C2/c", "property": "orbital make-up of the electronic states", "method": {"name": "r²SCAN, with Löwdin's projections of the states", "program": "our DFT code", "known_error": "In our tests on 61 crystals, our DFT code and VASP agreed within 0.05 eV on a centre and 1 point on a share nine times in ten, but another choice of orbitals often changes a share by 10 to 60% of itself, and typically moves a centre by 0.1 eV, or by 0.3 for an early metal's d and 0.7 for a metal's p."}, "notes": ["Our DFT code projects the states on free atoms' orbitals, made orthogonal by Löwdin's method, and our own script averages over energy, so counts and shares are approximate.", "A shell's centre is the mean energy of the middle 80% of its filled states, over all its element's atoms, and its marks are the means around their 10% and 90% points. Its count includes its share of the bonds, so a formally empty shell has one too.", "What a shell has below the lowest energy that is counted, as in the 2s bands of N, O and F, is left out, so its count can be short.", "Energies are from the valence-band top, and states are counted down to −12 eV, or −17 for Ge 4s. A shell may have gaps between its marks, so its centre is a mean and needn't be a level. Weight in a distant band can pull a mark far out, and the centre too.", "The shares of the highest filled and the lowest empty state are means over any states that are degenerate with them. Those within 0.3 eV can differ, since a flatter band nearby can outweigh that state.", "The remaining notes are on the crystal's structure and ground state.", "The gap in r²SCAN is typically 20 to 30% too narrow, by our tests."], "caution": "Some of these results are doubtful; see the notes after them.", "structure": {"cell": {"a": 8.76, "b": 10.169, "c": 5.536, "beta": 115.11}, "sites": [["Mg", "4e", 0, 0.1004, 0.25], ["Al", "8f", 0.1333, 0.4214, 0.1778], ["Ge", "4e", 0, 0.8134, 0.25], ["O", "8f", 0.1064, 0.2509, 0.0707], ["O", "8f", 0.1165, 0.4382, 0.4812], ["O", "8f", 0.1288, 0.0755, 0.6719]], "relaxed_in": "r²SCAN", "starting_structure": "a calculated one from the Alexandria database"}, "values": {"filled_shells": {"Al 3p": {"electrons_per_atom": 0.7, "centre_eV": -3.83, "lower_mark_eV": -5.8, "upper_mark_eV": -1.7}, "Ge 4s": {"electrons_per_atom": 0.6, "centre_eV": -7.78, "lower_mark_eV": -8.0, "upper_mark_eV": -6.1}, "Ge 4p": {"electrons_per_atom": 1.0, "centre_eV": -4.75, "lower_mark_eV": -6.1, "upper_mark_eV": -3.0}, "O 2p": {"electrons_per_atom": 5.2, "centre_eV": -2.87, "lower_mark_eV": -5.7, "upper_mark_eV": -0.8}}, "shares_within_0.3_eV_of_the_valence_band_top_percent": {"O 2p": 96, "Al 3p": 1, "the rest": 2}, "shares_within_0.3_eV_of_the_conduction_band_bottom_percent": {"Ge 4s": 18, "O 2p": 14, "Ge 4p": 7, "Al 3p": 3, "the rest": 59}, "shares_of_the_highest_filled_state_percent": {"O 2p": 97, "Al 3p": 1, "the rest": 2}, "shares_of_the_lowest_empty_state_percent": {"Ge 4s": 17, "O 2p": 11, "Ge 4p": 6, "Al 3p": 1, "the rest": 65}}, "ground_state": {"method": "r²SCAN", "program": "our DFT code", "energy_above_hull_meV_per_atom": 116, "magnetic_order": "none"}, "notes_on_the_results": {"notes": ["The rest of the states lies in shells that aren't named, such as most elements' outer s, or in no orbital, as between the atoms. At the conduction-band bottom it is so large that the named shells are a poor description. Most metals' empty p shells aren't projected on, so their neighbours' counts and shares take in part of that weight."]}, "run_times": {"this_property": ["Our DFT code, r²SCAN single point with density of states (20 atoms, 80 k-points, 891-point k-mesh for the density of states): 31 s on 16 vCPUs (AMD EPYC)."]}}